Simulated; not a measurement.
{"formula": "Sr2RhPt3Ga4", "space_group": "P-4m2", "property": "Bader charges", "method": {"name": "r²SCAN, with Bader's analysis of the density", "program": "our DFT code", "known_error": "In our tests on over 100 crystals, our DFT code's and VASP's mean charges of an element differed by 0.01 e in the median, and by about 0.3 e at most, in perchlorates, where our DFT code's match a calculation with all the electrons."}, "notes": ["Sites are numbered by element in the order of the structure's list, and are given only where an element's atoms differ by 0.05 e or more.", "A Bader charge is not an oxidation state: in a salt it's usually smaller, and in an alloy it also counts how the atoms share the space.", "Our own script averages the atoms' charges, and gives any maximum of the density on a bond between two like atoms of a non-metal or metalloid to those atoms.", "Electrons between the atoms, as in an electride, count as an atom's unless the density has a maximum there.", "The values leave out spin–orbit coupling."], "values": {"mean_charges_e": {"Sr": 1.43, "Rh": -0.66, "Pt": -1.33, "Ga": 0.45}, "charges_of_unlike_sites_e": {"Pt1": -1.09, "Pt2": -1.45, "Ga1": 0.5, "Ga2": 0.5, "Ga3": 0.4}, "mean_basin_volumes_Å3": {"Sr": 17.6, "Rh": 21.0, "Pt": 26.2, "Ga": 14.9}}, "structure": {"cell": {"a": 4.333, "c": 10.361}, "sites": [["Sr", "2g", 0, 0.5, 0.2454], ["Rh", "1a", 0, 0, 0], ["Pt", "1b", 0.5, 0.5, 0], ["Pt", "2g", 0, 0.5, 0.6307], ["Ga", "1c", 0.5, 0.5, 0.5], ["Ga", "1d", 0, 0, 0.5], ["Ga", "2g", 0, 0.5, 0.8768]], "relaxed_in": "r²SCAN", "starting_structure": "a calculated one from the Alexandria database"}, "ground_state": {"method": "r²SCAN", "program": "our DFT code", "energy_above_hull_meV_per_atom": 0, "magnetic_order": "none"}, "run_times": {"this_property": ["Our DFT code, r²SCAN single point with Bader charges (10 atoms, 432 k-points): 44 s on 4 vCPUs (AMD EPYC)."]}}